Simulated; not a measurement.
{"formula": "InGaAlSb3", "space_group": "Imm2", "property": "point defect", "of": {"defect": "Ga on In's site"}, "method": {"name": "HSE06 supercell at one k-point, with the atoms held where r²SCAN+rVV10 left them after a search in PBEsol, and corrected for its size", "program": "VASP 6.6.1, with our DFT code for the band gap and the permittivities, and pydefect 0.10.1 for the correction"}, "notes": ["Charges from +2 to −2 were calculated, in a supercell of 54 atoms whose images lie 13.3 Å apart. There, at one mean-value k-point, away from Γ, VASP relaxed 16 defect structures with PBEsol, and then, with r²SCAN+rVV10, the best at each charge that the defect held. A relaxation stops, often at its first step in the second functional, once it is predicted to gain under 4 meV more in the first or 8 meV in the second, and that gain is counted. One that runs out of steps may have up to 50 meV left. The size correction (after Kumagai and Oba) uses a static permittivity of 14.6 to 14.9 by axis.", "An electron that might trap itself beside it wasn't sought. Only the nearest neighbours are listed, so longer bonds may be left out.", "The remaining notes are on the crystal's structure and ground state.", "Without spin–orbit coupling, a narrow gap in r²SCAN+rVV10 of a compound of Sb, Te, Hg or Tl can be too wide as well as too narrow.", "With spin–orbit coupling a gap in r²SCAN+rVV10 is usually too narrow, so it needn't be nearer the real one than the gap without."], "structure": {"cell": {"a": 4.417, "b": 4.424, "c": 18.834}, "sites": [["In", "2a", 0, 0, 0], ["Ga", "2a", 0, 0, 0.3305], ["Al", "2a", 0, 0, 0.6705], ["Sb", "2b", 0, 0.5, 0.2509], ["Sb", "2b", 0, 0.5, 0.5911], ["Sb", "2b", 0, 0.5, 0.9095]], "relaxed_in": "r²SCAN+rVV10", "starting_structure": "a calculated one from the Materials Project"}, "values": {"host_band_gap_eV": 0.95, "stable_charges": [0], "transition_levels": []}, "ground_state": {"method": "r²SCAN+rVV10", "program": "our DFT code", "energy_above_hull_meV_per_atom": 13, "magnetic_order": "none"}, "notes_on_the_results": {"notes": ["VASP then ran HSE06 on one of the defect's structures and on the perfect cell, with the atoms held. Those are the states that were stable in r²SCAN or might become so, and the hybrid hasn't tested any other charge. The valence-band top is the perfect cell's highest level, moved by r²SCAN's step from its k-point to the true top, and the gap of 0.9 eV is HSE06's by our DFT code. These values leave out spin–orbit coupling, which narrows the ground state's gap by 0.20 eV.", "The defect is neutral at every Fermi level, with no level found in the gap. No positive state was found to be stable in the gap. No negative state was found to be stable in the gap.", "Counting from the valence-band top, the study from r²SCAN+rVV10's energies, in the same gap, has no level in the gap.", "At a charge of 0, it has 4 Sb at 2.67 Å, where In had 4 Sb at 2.79 Å."], "on_the_method": {"known_error": "This sort of defect wasn't checked systematically, but donors' levels deeper than 0.1 eV were 0.3 eV from measured ones on average, and anion vacancies' 0.5 eV."}}, "run_times": {"this_property": ["Our DFT code, r²SCAN single point, 2 runs (6 atoms): 11 s (48 k-points) and 31 s (200 k-points) on 4 vCPUs (AMD EPYC).", "Our DFT code, r²SCAN single point with band energies, 2 runs (6 atoms, 147 k-points): 13 s (bands at 4 k-points) and 29 s (bands at 110 k-points) on 4 vCPUs (AMD EPYC).", "Our DFT code, HSE06 single point with band energies (6 atoms, 72 k-points, bands at 2 k-points): 49 s on 16 vCPUs (AMD EPYC).", "Our DFT code, r²SCAN single point with band energies (6 atoms, 147 k-points, bands at 4 k-points): 10 s on 4 vCPUs (AMD EPYC).", "Our DFT code, r²SCAN DFPT Γ-point phonons, permittivity and Born charges with their ground state (6 atoms, 200 k-points, further k-points of its own for the field's response): 73 s on 16 vCPUs (AMD EPYC).", "pydefect, finite-size charge corrections, 15 runs: 2 s each on 4 vCPUs (AMD EPYC), summing to 30 s.", "Its runs, timed or not, include those on the perfect crystal, and the semilocal search for the defect's structures."]}}